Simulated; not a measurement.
{"material": "amorphous La₂O₃", "defect": "Au in place of La", "method": "These results are calculated by density functional theory, in the hybrid HSE06 unless a key names another functional. The film is modelled by 6 periodic cells, with no surface, which were chosen from 9 for a low energy and a wide gap. First the learned potential PET-MAD-S 1.6 quenched them from the melt at about 400 K/ps, with springs to keep hot anions from pairing. r²SCAN then aged each by keeping whichever of over 100 local disturbances lowered it, and r²SCAN+rVV10 relaxed it to zero stress. Plain r²SCAN then relaxed its atoms once more. Each site is a random La atom of a cell. The film only relaxes about the defect, and isn't melted or annealed with it, so an impurity that was there during growth may be bonded otherwise. Our plane-wave PAW DFT code relaxed each charge at fixed volume and spin, first in r²SCAN (500 eV) from distorted starts and from the neighbouring charges' structures, and then in HSE06 (450 eV) from the best of those, at Γ. Spin–orbit coupling and zero-point motion are left out. Charged cells have Kumagai and Oba's correction, and vertical levels that of Gake et al., both in our own code, with the film's dielectric constants from perturbation theory in r²SCAN, at Γ in one to three of its cells.", "known_error": "In our tests, mostly on vacancies, H and main-group guests in oxides and nitrides, a site's thermodynamic level in HSE06 moved by 0.05 eV in VASP at the same structures (root mean square), by 0.2 in a cell four times as large, and by 0.2 with 60% more starts, which moved a mean of six sites by 0.1. Most hardly moved, and a few by 1 eV or more. Those starts moved HSE06's vertical levels by 0.4 eV, and formation energies in both HSE06 and r²SCAN by 0.2, apart from two sites in Si₃N₄. Where we compared them, HSE06's gaps of such cells lay from about 1.5 eV under measured ones (SiO₂ and AlN) to about 1 over (Nb₂O₅), so whether a level near an edge is in a real film's gap isn't settled.", "check_against_measurements": "In HSE06, eleven vertical levels in amorphous oxides were 0.9 eV from measured absorption, photoemission and detrapping energies (root mean square), which misses our bar of 0.6, though an absorption also has the attraction that these leave out. The error in a change was 1.2 eV, against 2.1 for predicting none. HSE06's thermodynamic levels in two silicate glasses failed against redox potentials in melts: under 80% of pairs were in order, and changes were worse than predicting none. A melt compensates each charge and these cells don't, and the errors follow the defect's charge, by about 1 eV for each unit.", "definitions": "A level is the Fermi level at which two relaxed charges are equal in energy, whatever barrier lies between them. A vertical level keeps the atoms of its first charge, and has no attraction between electron and hole. Each method's edges are its own highest filled and lowest empty levels of the same cell with nothing added. They can be tail states, and they and the film's own traps can lie on the miscoordinated atoms that a fast quench leaves. U is the level at which a charge gains an electron less that at which it loses one. It is given only at sites where every carrier is on or beside the defect, and the spin on the Au changes in both steps with no bond between anions made or broken, so its mean needn't be the difference of the mean levels. A carrier counts as spread if under about half of it lies in a sphere of 15 atoms' volume. So small a cell can't hold a shallow, hydrogen-like state. A state with no unpaired electron is spin-restricted. Each method has its own state of each charge, which is the lowest that it found, except that one with a spread carrier has to be 0.7 eV lower to count, and one with a carrier trapped elsewhere 0.5 eV. Charges that weren't tried can be lower, as the film itself can trap further carriers. A bond is any contact within 0.45 Å of the covalent radii's sum that no third atom bridges at over 80°. Formation energies have the Fermi level at the method's own valence edge, and exchange atoms with fcc Au and double hcp La. They leave out what the glass itself gained, where undoing the defect shows a gain. If the Au held all the change, its formal valence would be the charge plus 3. An atom's spin or share is that in its Voronoi cell.", "charges_tried": ["+1", "0", "−1", "−2"], "site": "5 of 6", "place_angstrom": [2.48, 11.75, 0.96], "bonds_of_the_La_that_was_there_in_r2scan": "O at 2.35, O at 2.38, O at 2.41, O at 2.42, O at 2.51, O at 2.60 Å", "the_host_cells_atoms_by_number_of_bonds_in_r2scan": {"La": {"5": 8, "6": 17, "7": 15, "8": 2}, "O": {"3": 3, "4": 47, "5": 12, "6": 1}}, "structure_before_relaxing_made_from_the_r2scan_host": {"lattice_angstrom": [[12.421, 0.421, 0.186], [0.425, 12.312, 0.241], [0.185, 0.238, 12.143]], "positions_angstrom": {"La1": [4.16, 7.69, 5.84], "La2": [9.65, 11.9, 9.86], "La3": [10.95, 7.91, 4.19], "La4": [7.41, 8.99, 4.88], "La5": [1.46, 9.87, 4.12], "La6": [0.98, 8.54, 7.6], "La7": [1.62, 6.64, 2.17], "La8": [3.49, 9.17, 10.96], "La9": [10.35, 8.55, 9.67], "La10": [3.89, 10.97, 7.68], "La11": [0.43, 1.17, 6.45], "La12": [2.88, 1.97, 9.9], "La13": [11.09, 0.85, 3.43], "La14": [5.96, 11.67, 10.76], "La15": [8.38, 11.49, 2.75], "La16": [4.83, 6.02, 12.04], "La17": [8.47, 5.75, 6.68], "La18": [6.52, 2.39, 9.13], "La19": [6.88, 8.6, 8.55], "La20": [10.77, 6.17, 0.32], "La21": [4.8, 8.68, 2.32], "La22": [4.47, 5.54, 8.35], "La23": [11.04, 4.44, 4.1], "La24": [4.81, 12.5, 3.65], "La25": [1.34, 4.95, 6.2], "La26": [11.62, 10.38, 1.04], "La27": [1.58, 5.58, 10.2], "La28": [1.01, 11.6, 9.94], "La29": [7.2, 2.44, 3.92], "La30": [7.65, 8.65, 12.23], "La31": [7.83, 6.08, 2.73], "La32": [10.48, 10.85, 6.29], "La33": [9.29, 2.31, 6.63], "La34": [1.57, 3.12, 1.08], "La35": [8.09, 5.39, 10.48], "La36": [11.13, 4.41, 8.86], "La37": [4.08, 2.4, 6.28], "La38": [5.24, 2.47, 0.69], "La39": [7.07, 12.0, 6.69], "La40": [11.02, 2.14, 12.18], "La41": [4.62, 4.96, 3.65], "O42": [3.0, 7.71, 3.79], "O43": [6.21, 4.19, 10.94], "O44": [0.93, 1.55, 11.61], "O45": [8.65, 6.51, 12.48], "O46": [6.22, 6.57, 7.38], "O47": [10.91, 5.13, 6.61], "O48": [0.17, 11.58, 5.33], "O49": [8.94, 6.93, 8.77], "O50": [10.26, 6.12, 2.58], "O51": [5.58, 9.43, 6.55], "O52": [8.47, 3.92, 8.38], "O53": [4.4, 3.28, 8.46], "O54": [2.92, 3.92, 11.28], "O55": [3.86, 4.99, 5.91], "O56": [12.84, 6.0, 4.26], "O57": [6.54, 7.21, 10.6], "O58": [2.16, 9.82, 9.03], "O59": [6.74, 2.1, 6.32], "O60": [6.37, 0.97, 2.03], "O61": [1.81, 2.81, 5.64], "O62": [5.86, 7.16, 4.21], "O63": [1.36, 10.24, 11.85], "O64": [5.23, 9.75, 0.22], "O65": [5.13, 9.86, 9.39], "O66": [8.86, 0.67, 4.42], "O67": [4.46, 12.48, 5.9], "O68": [12.52, 8.84, 2.68], "O69": [11.47, 10.37, 8.65], "O70": [3.43, 11.86, 10.85], "O71": [0.65, 5.27, 0.39], "O72": [5.96, 6.87, 1.39], "O73": [3.56, 6.82, 10.21], "O74": [2.58, 9.47, 6.21], "O75": [9.76, 10.01, 4.17], "O76": [1.96, 0.55, 8.1], "O77": [4.83, 2.62, 4.08], "O78": [1.05, 4.01, 8.54], "O79": [11.15, 2.11, 8.19], "O80": [6.52, 4.14, 2.39], "O81": [6.75, 11.35, 4.43], "O82": [8.04, 13.15, 10.68], "O83": [10.39, 4.28, 11.19], "O84": [0.61, 11.32, 2.32], "O85": [4.95, 1.61, 10.93], "O86": [12.11, 9.07, 5.85], "O87": [11.63, 2.87, 2.13], "O88": [8.2, 9.97, 10.22], "O89": [8.64, 4.17, 4.69], "O90": [7.45, 9.22, 2.36], "O91": [10.29, 12.47, 1.75], "O92": [10.29, 8.6, -0.15], "O93": [3.28, 4.7, 1.86], "O94": [2.38, 6.64, 7.57], "O95": [11.16, 2.42, 5.19], "O96": [3.21, 1.4, 1.52], "O97": [11.44, 12.35, 11.29], "O98": [5.79, 12.6, 8.54], "O99": [9.22, 12.53, 7.67], "O100": [3.27, 7.61, 0.82], "O101": [3.46, 10.71, 2.91], "O102": [8.82, 7.14, 4.86], "O103": [11.84, 6.82, 9.96], "O104": [8.43, 9.8, 6.94], "Au105": [2.48, 11.75, 0.96]}}, "gap_in_hse06_ev": 4.7, "gap_in_r2scan_ev": 3.69, "levels": [{"charges": "+1/0", "above_valence_edge_in_hse06_ev": 0.5, "below_conduction_edge_in_hse06_ev": 4.2, "above_valence_edge_in_r2scan_ev": -0.07, "notes_on_hse06": ["Here the spin changes on the atoms beside the Au, and hardly on the Au itself."]}, {"charges": "0/−1", "above_valence_edge_in_hse06_ev": 2.57, "below_conduction_edge_in_hse06_ev": 2.13, "above_valence_edge_in_r2scan_ev": 1.86}, {"charges": "−1/−2", "above_valence_edge_in_hse06_ev": 1.61, "below_conduction_edge_in_hse06_ev": 3.09, "above_valence_edge_in_r2scan_ev": 0.94}, {"charges": "0/−2", "above_valence_edge_in_hse06_ev": 2.09, "below_conduction_edge_in_hse06_ev": 2.61, "above_valence_edge_in_r2scan_ev": 1.4}], "vertical_levels": [{"from_charge": "+1", "to_charge": "0", "above_valence_edge_in_hse06_ev": 2.2, "below_conduction_edge_in_hse06_ev": 2.5}, {"from_charge": "0", "to_charge": "−1", "above_valence_edge_in_hse06_ev": 4.13, "below_conduction_edge_in_hse06_ev": 0.57}, {"from_charge": "−1", "to_charge": "0", "above_valence_edge_in_hse06_ev": 0.83, "below_conduction_edge_in_hse06_ev": 3.87}, {"from_charge": "−1", "to_charge": "−2", "above_valence_edge_in_hse06_ev": 3.65, "below_conduction_edge_in_hse06_ev": 1.05}, {"from_charge": "−2", "to_charge": "−1", "above_valence_edge_in_hse06_ev": 0.33, "below_conduction_edge_in_hse06_ev": 4.37}], "u_by_charge_in_hse06_ev": {"−1": -0.96}, "states_in_hse06": [{"charge": "+1", "unpaired_electrons": 1, "carriers": "on or beside the defect", "lowest_of_the_charges_tried_at_fermi_levels": "below 0.50 eV", "formation_energy_in_r2scan_ev": 8.72, "correction_included_in_hse06_ev": 0.02, "bonds_of_the_added_Au": "O at 1.99, O at 1.99, O at 2.01, O at 2.04 Å", "atoms_with_most_spin": [{"atom": "O84", "spin": 0.53, "from_the_added_atom_angstrom": 2.0, "bonds": "Au at 1.99, La at 2.55, La at 2.75 Å"}, {"atom": "O101", "spin": 0.44, "from_the_added_atom_angstrom": 3.0, "bonds": "La at 2.35, La at 2.38, La at 2.44 Å"}], "other_minima": [{"uncorrected_energy_over_this_in_hse06_ev": -0.21, "unpaired_electrons": 1, "carriers": "some trapped elsewhere in the film"}, {"uncorrected_energy_over_this_in_hse06_ev": -0.13, "unpaired_electrons": 1, "carriers": "some trapped elsewhere in the film"}], "unpaired_electrons_tried_in_either_method": [1, 3], "starts": {"HSE06": 4, "r²SCAN": 16}, "largest_force_ev_per_angstrom": 0.022, "relaxed_positions_of_atoms_that_moved_over_0.15_angstrom": {"La12": [2.96, 2.14, 9.87], "La26": [11.67, 10.28, 0.92], "La28": [1.14, 11.9, 10.1], "O44": [0.67, 1.92, 11.23], "O58": [2.08, 9.99, 9.18], "O63": [1.61, 10.6, 12.19], "O66": [8.96, 0.76, 4.18], "O69": [11.31, 10.18, 8.58], "O70": [3.42, 12.09, 11.11], "O84": [1.65, 11.76, 2.61], "O91": [10.6, 12.16, 1.83], "O92": [10.55, 8.57, -0.14], "O96": [3.16, 1.16, 1.26], "O101": [3.54, 10.51, 3.25], "O103": [11.77, 6.69, 10.0], "Au105": [2.51, 11.88, 0.82]}}, {"charge": "0", "unpaired_electrons": 0, "carriers": "on or beside the defect", "lowest_of_the_charges_tried_at_fermi_levels": "above 0.50 eV and below 2.09 eV", "formation_energy_in_r2scan_ev": 8.65, "bonds_of_the_added_Au": "O at 2.01, O at 2.01, O at 2.02, O at 2.05 Å", "unpaired_electrons_tried_in_either_method": [0, 2], "starts": {"HSE06": 2, "r²SCAN": 15}, "largest_force_ev_per_angstrom": 0.023, "relaxed_positions_of_atoms_that_moved_over_0.15_angstrom": {"La24": [4.75, 12.32, 3.65], "La28": [1.12, 11.85, 10.09], "La34": [1.48, 2.97, 0.99], "O42": [3.13, 7.17, 3.77], "O43": [6.27, 4.14, 11.12], "O44": [0.67, 1.89, 11.22], "O47": [10.78, 5.05, 6.65], "O58": [2.09, 9.96, 9.16], "O63": [1.56, 10.49, 12.09], "O66": [8.93, 0.77, 4.22], "O69": [11.32, 10.2, 8.58], "O70": [3.42, 12.04, 11.16], "O78": [1.09, 4.16, 8.47], "O84": [1.13, 11.6, 2.42], "O91": [10.48, 12.26, 1.77], "O92": [10.58, 8.6, -0.1], "O93": [3.23, 4.51, 1.85], "O94": [2.44, 6.75, 7.42], "O96": [2.99, 1.03, 1.38], "O101": [3.76, 10.24, 3.58], "Au105": [2.35, 11.77, 0.83]}}, {"charge": "−1", "unpaired_electrons": 1, "carriers": "on or beside the defect", "formation_energy_in_r2scan_ev": 10.52, "correction_included_in_hse06_ev": 0.11, "bonds_of_the_added_Au": "O at 2.09, O at 2.10, O at 2.33, O at 2.43 Å", "atoms_with_most_spin": [{"atom": "Au105", "spin": 0.46}, {"atom": "O63", "spin": 0.22, "from_the_added_atom_angstrom": 2.3, "bonds": "La at 2.26, Au at 2.33, La at 2.38, La at 2.45 Å"}, {"atom": "O96", "spin": 0.16, "from_the_added_atom_angstrom": 2.4, "bonds": "La at 2.40, Au at 2.43, La at 2.45, La at 2.54 Å"}], "unpaired_electrons_tried_in_either_method": [1], "starts": {"HSE06": 1, "r²SCAN": 13}, "largest_force_ev_per_angstrom": 0.011, "relaxed_positions_of_atoms_that_moved_over_0.15_angstrom": {"La24": [4.74, 12.37, 3.61], "La28": [1.12, 11.77, 10.07], "La34": [1.52, 2.97, 1.01], "O42": [3.11, 7.27, 3.77], "O44": [0.7, 1.92, 11.25], "O66": [8.91, 0.75, 4.28], "O69": [11.35, 10.24, 8.59], "O70": [3.4, 11.97, 11.08], "O78": [1.07, 4.15, 8.48], "O84": [0.9, 11.44, 2.37], "O91": [10.42, 12.32, 1.76], "O92": [10.47, 8.59, -0.1], "O94": [2.42, 6.73, 7.45], "O96": [3.15, 1.27, 1.47], "O101": [3.7, 10.34, 3.45], "Au105": [2.29, 11.72, 0.83]}}, {"charge": "−2", "unpaired_electrons": 0, "carriers": "on or beside the defect", "lowest_of_the_charges_tried_at_fermi_levels": "above 2.09 eV", "formation_energy_in_r2scan_ev": 11.46, "correction_included_in_hse06_ev": 0.34, "bonds_of_the_added_Au": "O at 2.02, O at 2.05 Å", "unpaired_electrons_tried_in_either_method": [0, 2], "starts": {"HSE06": 1, "r²SCAN": 15}, "largest_force_ev_per_angstrom": 0.018, "relaxed_positions_of_atoms_that_moved_over_0.15_angstrom": {"La5": [1.59, 9.87, 4.02], "La10": [3.91, 10.99, 7.51], "La11": [0.64, 1.05, 6.3], "La12": [2.82, 2.11, 9.92], "La24": [4.65, 12.53, 3.58], "La26": [11.73, 10.28, 0.9], "La27": [1.58, 5.67, 10.33], "La33": [9.46, 2.31, 6.64], "La36": [11.31, 4.22, 8.97], "La39": [7.24, 12.03, 6.75], "O44": [0.72, 2.14, 11.26], "O47": [11.01, 5.05, 6.76], "O54": [3.05, 4.08, 11.3], "O58": [2.24, 10.05, 8.83], "O59": [6.89, 2.09, 6.42], "O61": [1.76, 2.93, 5.73], "O63": [1.0, 9.64, 11.27], "O64": [5.37, 9.69, 0.12], "O67": [3.66, 12.63, 5.7], "O70": [3.23, 11.87, 11.08], "O77": [4.89, 2.62, 4.23], "O78": [1.19, 4.15, 8.64], "O79": [11.36, 2.05, 8.12], "O80": [6.55, 4.16, 2.54], "O81": [6.7, 11.54, 4.56], "O82": [7.92, 13.02, 10.49], "O83": [10.26, 4.2, 11.23], "O84": [0.78, 11.37, 2.28], "O86": [12.05, 8.94, 5.9], "O89": [8.77, 4.07, 4.83], "O91": [10.33, 12.31, 1.77], "O95": [11.3, 2.35, 5.14], "O96": [3.41, 1.69, 1.61], "O98": [5.66, 12.65, 8.35], "O99": [9.39, 12.49, 7.66], "O101": [3.69, 10.5, 3.25], "O103": [11.75, 6.66, 10.13], "Au105": [2.07, 11.6, 0.74]}}]}